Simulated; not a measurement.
{"formula": "K3Re2OBr10", "space_group": "I422", "property": "electric field gradients and quadrupole couplings", "method": {"name": "r²SCAN+rVV10", "program": "dft", "known_error": "In our tests on 74 crystals, none a known magnet or with a U, 83 quadrupole couplings lay typically 10% from the measured ones, but small ones can be far off, and in four salts with nearly degenerate d orbitals Fe's Mössbauer splittings were mostly 1.6 to 3 times too large."}, "notes": ["The gradients are for atoms at rest. Vzz is the tensor's principal value of largest size. A coupling is the size of eQVzz/h, for the isotope's tabulated quadrupole moment Q (Stone, IAEA, INDC(NDS)-0833, 2021). A site's number counts its element's sites in the structure's order. The gradients are calculated with harder PAW data than usual, which can change the gradients at elements other than Re by about a tenth.", "Spin–orbit coupling is left out, which can move the gradients at and beside Re. In our tests it moved some heavy elements' by next to nothing, and Bi's in Bi₂Se₃ by over half.", "The remaining notes are on the crystal's structure and ground state.", "Without a U, the gap in r²SCAN+rVV10 of a compound with moments on an open d shell can be several times too narrow.", "The magnetic orders were compared without spin–orbit coupling, which is strong on Re, and can change which is lowest.", "r²SCAN+rVV10 can choose the wrong magnetic order, or give one to a crystal that really has none."], "caution": "The crystal's structure or ground state is in some doubt; see the notes after the results.", "structure": {"cell": {"a": 7.127, "c": 18.44}, "sites": [["K", "2a", 0, 0, 0], ["K", "4d", 0, 0.5, 0.25], ["Re", "4e", 0, 0, 0.4015], ["O", "2b", 0, 0, 0.5], ["Br", "4e", 0, 0, 0.2621], ["Br", "16k", 0.1822, 0.3005, 0.396]], "relaxed_in": "r²SCAN+rVV10", "starting_structure": "a calculated one, made by putting other elements into a structure from the Materials Project or the Crystallography Open Database and relaxing it with the learned potential PET-OMat"}, "values": {"sites": {"K1": {"Vzz_1e21_V_per_m2": 0.61, "asymmetry": 0.24, "isotope": "39K", "quadrupole_coupling_size_MHz": 0.895, "highest_NQR_line_MHz": 0.452}, "K2": {"Vzz_1e21_V_per_m2": 1.36, "asymmetry": 0.5, "isotope": "39K", "quadrupole_coupling_size_MHz": 1.99, "highest_NQR_line_MHz": 1.04}, "Re": {"Vzz_1e21_V_per_m2": 20.0, "asymmetry": 0.61, "Vzz_axis": "at right angles to c", "isotope": "187Re", "quadrupole_coupling_size_MHz": 940, "highest_NQR_line_MHz": 265}, "O": {"Vzz_1e21_V_per_m2": 0.39, "asymmetry": 0.2, "isotope": "17O", "quadrupole_coupling_size_MHz": 0.241, "highest_NQR_line_MHz": 0.072}, "Br1": {"Vzz_1e21_V_per_m2": 25.1, "asymmetry": 0.11, "isotope": "79Br", "quadrupole_coupling_size_MHz": 188, "highest_NQR_line_MHz": 94.0}, "Br2": {"Vzz_1e21_V_per_m2": 35.3, "asymmetry": 0.07, "isotope": "79Br", "quadrupole_coupling_size_MHz": 263, "highest_NQR_line_MHz": 132}}}, "ground_state": {"method": "r²SCAN+rVV10", "program": "dft", "energy_above_hull_meV_per_atom": 42, "magnetic_order": "antiferromagnetic", "kind_of_order_is_decided_in_this_method": false}, "notes_on_the_results": {"notes": ["By Löwdin's projections, Re's d orbitals hold 5.33 electrons, and dxy + dx²−y² − (dxz + dyz)/2 − dz² is +0.15, with z along the axis of Vzz. These counts move charge from anions to cations, so they compare only between sites with like neighbours, and to about 0.03 electron. A positive imbalance makes Vzz more positive, but uneven p orbitals, which aren't counted, often outweigh it.", "The gradients are those of the magnetic state, whose order, uneven filling of the orbitals or slight distortion can give a site a gradient or an asymmetry that the structure's symmetry forbids. Where it makes a site's atoms differ, the largest is given. Vzz runs from +33.9 to +35.3 at Br2. An NQR line leaves out the hyperfine field of that order, which would split it.", "The remaining notes are on the crystal's structure and ground state.", "The crystal's relaxation began in space group I4/mmm with 16 atoms in the primitive cell, and didn't keep that symmetry.", "The magnetic order is undecided, since the states that were compared may fill their orbitals differently.", "Against the structure on which the magnetic orders were first compared, the lowest one's relaxation strains the crystal by up to 4.0% and shifts atoms by up to 0.63 Å."]}, "run_times": {"this_property": ["r²SCAN+rVV10 single point with electric field gradients (32 atoms, 64 k-points, spin-polarised, 800 eV cutoff): 2.5 h on 16 vCPUs (Intel Xeon).", "r²SCAN+rVV10 single point (32 atoms, 64 k-points, spin-polarised): 9.2 min on 16 vCPUs (Intel Xeon).", "Together these used 42 vCPU-hours."]}}